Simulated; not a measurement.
{"formula": "ZrIr3B4", "space_group": "P6_3/m", "property": "surface energy and work function", "of": {"face": "(1 0 -1 0)", "terminations": ["Ir, with ZrIr at 0.49 Å beneath it as cut", "Ir, with B at 0.15 Å beneath it as cut"]}, "method": {"name": "r²SCAN on a slab", "program": "dft", "known_error": "In our r²SCAN tests, work functions were 0.2 eV too low on average and up to 0.7 (37 faces of 16 crystals), and five elements' mean surface energies within 21% of measurement; compounds' are untested."}, "notes": ["The surface stress is rough: in our test on one face of a metal, it went from 0.8 to 1.9 N/m with the mesh and the thickness.", "The slab's two sides differ, so its energy and stress are their means, and any pair of numbers is in the order of the terminations.", "The slab is bare and stoichiometric. A learned potential (PET-OMat) chose its cut and starting positions, from which r²SCAN relaxed it, with its middle held. A reconstruction may have been missed, and no other thickness was tried.", "The values leave out spin–orbit coupling."], "structure": {"cell": {"a": 7.585, "c": 3.527}, "sites": [["Zr", "2c", "1/3", "2/3", 0.25], ["Ir", "6h", 0.3309, 0.074, 0.25], ["B", "2b", 0, 0, 0], ["B", "6h", 0.4474, 0.3967, 0.25]], "relaxed_in": "r²SCAN", "starting_structure": "a calculated one from the Materials Project", "slab": {"atoms": 32, "thickness_A": 13.1, "surface_cell": {"a": 3.53, "b": 7.59, "gamma": 90.0}}}, "values": {"mean_surface_energy_J_per_m2": 2.11, "work_function_eV": [4.2, 5.1], "mean_tensile_surface_stress_averaged_over_directions_N_per_m": 3.3, "outer_atoms_move_out_from_slab_middle_A": [{"Ir": -0.17}, {"Ir": -0.2}]}, "ground_state": {"method": "r²SCAN", "program": "dft", "energy_above_hull_meV_per_atom": 4, "magnetic_order": "none"}, "notes_on_the_results": {"notes": ["The cut breaks 22.4 Ir–B (2.15 to 2.45 Å), 15.0 Ir–Ir (2.88 Å), 11.2 Zr–B (2.59 to 2.63 Å) and 11.2 Zr–Ir (2.91 to 3.10 Å) bonds per nm², for the two new faces together."]}, "run_times": {"this_property": ["The learned potential PET-OMat, first guess at the structure, which DFT may not use (16 atoms): 7 s on 4 vCPUs (AMD EPYC).", "The learned potential PET-OMat, screening and relaxations of candidate slabs, 5 runs: from 92 s (at most 112 atoms, 1 face) to 3.8 min (at most 200 atoms, 2 faces) on 16 vCPUs (AMD EPYC), summing to 14 min.", "r²SCAN relaxation in a fixed cell, 5 runs (cell with vacuum): from 51 s (32 atoms, 55 k-points, 7 steps) to 3.6 min (96 atoms, 15 k-points, 11 steps) on 16 vCPUs (AMD EPYC), summing to 8.8 min.", "r²SCAN single point, 9 runs: from 9 s (16 atoms, 1,216 k-points) to 2.7 min (96 atoms, 40 k-points, cell with vacuum) on 16 vCPUs (AMD EPYC), summing to 10 min.", "Together these used 8.8 vCPU-hours.", "These runs were for 5 cuts of its faces together."]}}